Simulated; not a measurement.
{"formula": "LiZnSb", "space_group": "P6_3mc", "property": "Pockels effect", "method": {"name": "r²SCAN perturbation theory for χ⁽²⁾, the Raman tensors, the Born charges and the vibrations at Γ, in a clamped cell at 0 K and at low optical frequency", "program": "The DFT code, with our own scripts for combining those by Veithen, Gonze and Ghosez's formula", "known_error": "In our tests on three crystals whose gaps in r²SCAN are under 1.5 eV, CdSe's r was 0.9 times the measured one, GaAs's 1.4 times, and CuCl's had the wrong sign."}, "notes": ["r is in Voigt's notation, with x along a and z along c. Symmetry gives the entries that aren't listed, and all change sign in the inverted crystal.", "Each largest value is over all polarisations of the light and directions of the field. The field's sense, which isn't given, is the one that makes r positive, and its parts' signs follow that.", "A field E changes the refractive index n by −n³rE/2.", "The values leave out spin–orbit coupling.", "The remaining notes are on the crystal's structure and ground state.", "With spin–orbit coupling a gap in r²SCAN is usually too narrow, so it needn't be nearer the real one than the gap without."], "caution": "The crystal's structure or ground state is in some doubt; see the notes after the results.", "structure": {"cell": {"a": 4.42, "c": 7.171}, "sites": [["Li", "2a", 0, 0, 0], ["Zn", "2b", "1/3", "2/3", 0.167], ["Sb", "2b", "1/3", "2/3", 0.7844]], "relaxed_in": "r²SCAN", "starting_structure": "a calculated one from the Materials Project"}, "values": {"largest_r_pm_per_V": 6.81, "largest_n3r_pm_per_V": 405, "largest_n3r_over_the_permittivity_along_the_field_pm_per_V": 13.4, "of_the_largest_r": {"light_polarised": "along c", "field": "along c", "electrons_part_pm_per_V": 7.05, "ions_part_pm_per_V": -0.24, "clamped_permittivity_along_the_field": 30.1, "vibrations_that_give_most": [{"frequency_cm-1": 159, "part_pm_per_V": -0.28, "kinetic_energy": "66% on Zn and 33% on Sb"}, {"frequency_cm-1": 148, "part_pm_per_V": 0.04, "kinetic_energy": "95% on Li"}]}, "r_pm_per_V": {"r33": 6.81, "r13": -2.91, "r51": -1.35}, "electrons_parts_pm_per_V": {"r33": 7.05, "r13": -0.87, "r51": -0.8}, "ions_parts_pm_per_V": {"r33": -0.24, "r13": -2.04, "r51": -0.55}, "refractive_indices_for_light_polarised": {"across c": 3.746, "along c": 3.902}}, "ground_state": {"method": "r²SCAN", "program": "dft", "energy_above_hull_meV_per_atom": 0, "magnetic_order": "none"}, "notes_on_the_results": {"notes": ["The electrons' response keeps r²SCAN's own gap, which is about 0.8 eV on its k-mesh, though a mesh can miss the band edges. The cell is clamped, as above its acoustic resonances, so the part that a piezoelectric strain adds is left out.", "The product n³r is largest for about the same light and field as r.", "The ratio of n³r to the clamped permittivity along the field is largest for about the same light and field as r.", "The remaining notes are on the crystal's structure and ground state.", "Without spin–orbit coupling, a narrow gap in r²SCAN of a compound of Sb, Te, Hg or Tl can be too wide as well as too narrow."]}, "run_times": {"this_property": ["r²SCAN DFPT Raman tensors and χ⁽²⁾ with their ground state (6 atoms, 100 k-points, 1,764-point k-mesh for the density and further k-points of its own for the field's response): 9.6 min on 16 vCPUs (Intel Xeon).", "r²SCAN DFPT Γ-point phonons, permittivity and Born charges with their ground state (6 atoms, 245 k-points, 1,764-point k-mesh for the density and further k-points of its own for the field's response): 38 s on 16 vCPUs (AMD EPYC).", "Together these used 2.7 vCPU-hours."]}}